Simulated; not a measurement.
{"formula": "Ca2AuGa", "space_group": "P2_1/m", "property": "electric field gradients and quadrupole couplings", "method": {"name": "r²SCAN", "program": "dft", "known_error": "These runs use's own PAW data, which differ from the ground state's."}, "notes": ["The gradients are for atoms at rest. Vzz is the tensor's principal value of largest size. A coupling is the size of eQVzz/h, for the isotope's tabulated quadrupole moment Q (Stone, IAEA, INDC(NDS)-0833, 2021). A site's number counts its element's sites in the structure's order.", "Spin–orbit coupling is left out, which can move the gradients at and beside Au. In our tests it moved some heavy elements' by next to nothing, and Bi's in Bi₂Se₃ by over half."], "caution": "Some of these results are doubtful; see the notes after them.", "values": {"sites": {"Ca1": {"Vzz_1e21_V_per_m2": -0.79, "asymmetry": 0.61, "isotope": "43Ca", "quadrupole_coupling_size_MHz": 0.777, "highest_NQR_line_MHz": 0.16}, "Ca2": {"Vzz_1e21_V_per_m2": 0.68, "asymmetry": 0.83, "isotope": "43Ca", "quadrupole_coupling_size_MHz": 0.666, "highest_NQR_line_MHz": 0.132}, "Au": {"Vzz_1e21_V_per_m2": 19.8, "asymmetry": 0.95, "Vzz_axis": "at 88° to its shortest bond (to Ga)", "isotope": "197Au", "quadrupole_coupling_size_MHz": 262, "highest_NQR_line_MHz": 150}, "Ga": {"Vzz_1e21_V_per_m2": -1.54, "asymmetry": 0.29, "isotope": "69Ga", "quadrupole_coupling_size_MHz": 6.38, "highest_NQR_line_MHz": 3.23}}}, "structure": {"cell": {"a": 5.877, "b": 4.35, "c": 8.54, "beta": 108.01}, "sites": [["Ca", "2e", 0.2066, 0.25, 0.4223], ["Ca", "2e", 0.7226, 0.25, 0.9339], ["Au", "2e", 0.1564, 0.25, 0.7829], ["Ga", "2e", 0.6422, 0.25, 0.2855]], "relaxed_in": "r²SCAN", "starting_structure": "a calculated one from the Alexandria database"}, "ground_state": {"method": "r²SCAN", "program": "dft", "energy_above_hull_meV_per_atom": 43, "magnetic_order": "none"}, "notes_on_the_results": {"notes": ["By Löwdin's projections in the DFT code, Au's d orbitals hold 9.64 electrons, and dxy + dx²−y² − (dxz + dyz)/2 − dz² is −0.05, with z along the axis of Vzz. These counts move charge from anions to cations, so they compare only between sites with like neighbours, and to about 0.03 electron. A positive imbalance makes Vzz more positive, but uneven p orbitals, which aren't counted, often outweigh it.", "The gradient at Au is less sure than the known error says. Those of linear gold(I) were 11 to 38% too small, and those of square-planar gold(III) up to 1.9 mm/s off, most of all where the measured one is near zero.", "At Ca1, Ca2 and Ga, a coarser mesh of k-points may change the gradient by up to a quarter, or by 0.04 × 10²¹ V/m² where it is small.", "Where the asymmetry is near 1, Vzz's sign and axis say little."]}, "run_times": {"this_property": ["r²SCAN single point with electric field gradients (8 atoms, 1,820 k-points): 38 s on 16 vCPUs (Intel Xeon).", "r²SCAN single point with electric field gradients on a coarser k-mesh as a check (8 atoms, 880 k-points): 54 s on 4 vCPUs (Intel Xeon).", "r²SCAN single point (8 atoms, 420 k-points): 12 s on 16 vCPUs (AMD EPYC).", "Together these used 17 vCPU-minutes."]}}